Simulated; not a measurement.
{"formula": "Rh2IrZn9", "space_group": "P-1", "property": "Mössbauer parameters", "of": {"nucleus": "193Ir"}, "method": {"name": "r²SCAN", "program": "dft", "known_error": "These runs use's own PAW data, which differ from the ground state's."}, "notes": ["Spin–orbit coupling is left out, which can move the gradients at and beside Ir. In our tests it moved some heavy elements' by next to nothing, and Bi's in Bi₂Se₃ by over half."], "caution": "The crystal's structure or ground state is in some doubt; see the notes after the results.", "values": {"sites": {"Ir": {"isomer_shift_mm_per_s": -0.58, "quadrupole_splitting_mm_per_s": 1.76, "Vzz_1e21_V_per_m2": 10.4, "asymmetry": 0.77, "Vzz_axis": "at 64° to its shortest bond (to Zn)"}}}, "structure": {"cell": {"a": 4.58, "b": 4.796, "c": 7.913, "alpha": 89.88, "beta": 107.08, "gamma": 97.45}, "sites": [["Rh", "2i", 0.4947, 0.2521, 0.5998], ["Ir", "1a", 0, 0, 0], ["Zn", "1g", 0, 0.5, 0.5], ["Zn", "2i", 0.003, 0.5055, 0.1627], ["Zn", "2i", 0.0108, 0.9946, 0.3383], ["Zn", "2i", 0.4906, 0.247, 0.2625], ["Zn", "2i", 0.4955, 0.2398, 0.9206]], "relaxed_in": "r²SCAN", "starting_structure": "a calculated one from the Alexandria database"}, "ground_state": {"method": "r²SCAN", "program": "dft", "energy_above_hull_meV_per_atom": 94, "magnetic_order": "none"}, "notes_on_the_results": {"notes": ["The parameters are for atoms at rest. Velocities are for the γ ray of 73 keV. The splitting has the sign of eQVzz, for the ground level's tabulated quadrupole moment Q of +751 mb (Stone, IAEA, INDC(NDS)-0833, 2021).", "By Löwdin's projections in the DFT code, Ir's d orbitals hold 8.63 electrons, and dxy + dx²−y² − (dxz + dyz)/2 − dz² is +0.01, with z along the axis of Vzz. These counts move charge from anions to cations, so they compare only between sites with like neighbours, and to about 0.03 electron. A positive imbalance makes Vzz more positive, but uneven p orbitals, which aren't counted, often outweigh it.", "The isomer shift is against Ir metal, from the density at the nucleus by a straight line that is fitted to the measured shifts of 7 sites. So few sites make the known error itself unsure, and five of them are complex ions, which we calculated in salts of our own choice.", "The remaining notes are on the crystal's structure and ground state.", "Started from a learned potential's guess instead, DFT relaxes the crystal into another form, with space group P2/m and 13.63 Å³ per atom, which is 44 meV per atom lower, and which the energy above the hull doesn't count."]}, "run_times": {"this_property": ["r²SCAN single point with electric field gradients (12 atoms, 1,232 k-points): 60 s on 16 vCPUs (Intel Xeon).", "r²SCAN single point with electric field gradients on a coarser k-mesh as a check (12 atoms, 616 k-points): 56 s on 4 vCPUs (Intel Xeon).", "r²SCAN single point (12 atoms, 616 k-points): 57 s on 16 vCPUs (Intel Xeon).", "Together these used 35 vCPU-minutes."]}}